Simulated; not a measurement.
{"formula": "AgZnF5", "space_group": "P-1", "property": "effective masses", "method": {"name": "r²SCAN without spin–orbit coupling or phonons, as the bare bands' conductivity masses, averaged over each edge's carriers at 300 K", "program": "The DFT code and BoltzTraP2 26.3.1"}, "notes": ["A carrier's mass is the harmonic mean over directions.", "The distance to the next band is the least at one k-point, among the states within 0.1 eV of the edge.", "Coordinates of k are in the reciprocal axes of the conventional cell.", "The remaining notes are on the crystal's structure and ground state.", "In our tests on oxides and fluorides of Cu or Ag that is beyond divalent, the gap in r²SCAN was typically 45 to 65% narrower than HSE06's, which may itself be too wide."], "caution": "Some of these results are doubtful; see the notes after them.", "values": {"electron_mass_mₑ": 3.2, "electron_masses_by_direction_mₑ": {"at 20° from [11−1]": 1.6, "at 15° from [101]": 4.5, "at 21° from [011]": 12}, "electron_density_of_states_mass_mₑ": 5.6, "effective_density_of_conduction_states_at_300_K_per_cm3": 3.4e+20, "conduction_bottom_at": "zone-boundary point k = (0.5, −0.5, 0.5)", "distance_to_the_next_conduction_band_eV": 0.2, "hole_mass_mₑ": 2.3, "hole_masses_by_direction_mₑ": {"at 7° from [110]": 0.87, "at 22° from [1−11]": 9.4, "at 22° from [10−1]": 26}, "hole_density_of_states_mass_mₑ": 4.8, "effective_density_of_valence_states_at_300_K_per_cm3": 2.6e+20, "valence_top_at": "zone-boundary point k = (0.5, 0, 0.5)", "distance_to_the_next_valence_band_eV": 0.44}, "structure": {"cell": {"a": 5.007, "b": 6.095, "c": 7.124, "alpha": 100.56, "beta": 88.02, "gamma": 100.27}, "sites": [["Ag", "1a", 0, 0, 0], ["Ag", "1g", 0, 0.5, 0.5], ["Zn", "2i", 0.4795, 0.325, 0.8215], ["F", "2i", 0.2177, 1.0266, 0.7694], ["F", "2i", 0.1797, 0.46, 0.7225], ["F", "2i", 0.2612, 0.8521, 0.0979], ["F", "2i", 0.3127, 0.3729, 0.0825], ["F", "2i", 0.3344, 0.6844, 0.4324]], "relaxed_in": "r²SCAN", "starting_structure": "a calculated one from the Alexandria database"}, "ground_state": {"method": "r²SCAN", "program": "dft", "energy_above_hull_meV_per_atom": 46, "magnetic_order": "none"}, "notes_on_the_results": {"notes": ["The gap of these bands, 0.78 eV, is well under HSE06's with spin–orbit coupling, 2.11, so their edges may be other states than the real ones, or have other shapes."], "on_the_method": {"known_error": "We have no test on bands as narrow as its electrons', whose masses depend strongly on the functional, and whose real carriers often hop as small polarons."}}, "run_times": {"this_property": ["r²SCAN single point with band energies, 6 runs (14 atoms, 120 k-points): from 8 s (bands at 1 k-point) to 23 s (bands at 320 k-points) on 16 vCPUs (AMD EPYC), summing to 87 s.", "BoltzTraP2, band interpolation and Boltzmann transport (14 atoms, 3 bands, 665 irreducible k-points): 10 s on 4 vCPUs (Intel Xeon).", "Together these used 24 vCPU-minutes."]}}